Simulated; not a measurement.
{"formula": "Ba2ZrW2N6", "space_group": "R-3m", "property": "spin–orbit splittings at the band edges", "method": {"name": "r²SCAN with spin–orbit coupling", "program": "dft", "known_error": "In our tests on 11 semiconductors with no atom heavier than tellurium, r²SCAN's split-off energies were typically 5% under the measured ones (in Carrier and Wei, arXiv:cond-mat/0403409), while its gaps are usually too narrow, and its spin splittings have had only one test against measurement (Sakano et al., arXiv:1205.3005)."}, "notes": ["The bands, and so the gap, were made self-consistent with spin–orbit coupling, with no atom moved.", "The crystal has an inversion, which with time reversal keeps every level twofold, so no band's spins are split.", "Coordinates of k are in the reciprocal axes of the conventional cell.", "The remaining notes are on the crystal's structure and ground state.", "The gap in r²SCAN is typically 20 to 30% too narrow, by our tests."], "structure": {"cell": {"a": 6.132, "c": 18.207}, "sites": [["Ba", "6c", 0, 0, 0.2268], ["Zr", "3a", 0, 0, 0], ["W", "6c", 0, 0, 0.4266], ["N", "18h", 0.1653, 0.8347, 0.0726]], "relaxed_in": "r²SCAN", "starting_structure": "a calculated one from the Alexandria database"}, "values": {"r²SCAN_gap_without_the_coupling_eV": 1.15, "r²SCAN_gap_with_the_coupling_eV": 1.14, "valence_top_at": "Γ", "conduction_bottom_at": "zone-boundary point k = (0.5, 0, 0.5)", "valence_spin_splitting_meV": 0, "valence_spin_splitting_coefficient_α_eV_Å": 0, "conduction_spin_splitting_meV": 0, "conduction_spin_splitting_coefficient_α_eV_Å": 0}, "ground_state": {"method": "r²SCAN", "program": "dft", "energy_above_hull_meV_per_atom": 39, "magnetic_order": "none"}, "notes_on_the_results": {"notes": ["Without the coupling, neither edge is a threefold level that lies clear of the other bands, so no split-off energy is given."]}, "run_times": {"this_property": ["r²SCAN+SOC single point with band energies (11 atoms, 4×4×4 k-mesh, with a search for the band edges over many further k-points): 9 s on 16 vCPUs (AMD EPYC)."]}}